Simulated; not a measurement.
{"material": "amorphous Zr₇₀Y₂₁Hf₉ oxynitride with 8% N", "nominal_atomic_percent": {"Hf": 3.19, "N": 5.17, "O": 59.4, "Y": 7.44, "Zr": 24.8}, "how_its_cells_were_made": "The learned potential PET-MAD-S 1.6 cooled 6 melts of about 100 atoms (starting temperature 3400 to 4300 K) at 74 to 260 K/ps, with its pressure corrected to DFT's, to 45% of their starting temperature, and then to 300 K in a few ps. VASP, in r²SCAN+rVV10 without spin, then relaxed each glass's atoms and volume at 0 K. Springs kept the hot anions from pairing. So fast a quench leaves more disorder than a real glass has, and the composition may really crystallise or unmix.", "cell": "Number 3 of 6. One cell's values scatter about the glass's.", "atoms_in_the_cell": {"Hf": 4, "N": 5, "O": 59, "Y": 7, "Zr": 24}, "structure": {"method": "A learned potential's quench, last relaxed in r²SCAN+rVV10 by our DFT code.", "cubic_cell_side_angstrom": 10.909, "positions_angstrom": {"Hf": [[0.26, 6.43, 6.2], [8.34, 1.54, 9.89], [2.97, 1.76, 10.54], [8.98, 8.98, 0.27]], "N": [[0.79, 0.03, 7.22], [1.55, 6.05, 8.06], [9.27, 4.35, 3.95], [9.95, 1.92, 2.84], [10.49, 8.57, 9.87]], "O": [[3.99, 9.67, 2.34], [6.76, 9.73, 4.21], [4.83, 5.49, 0.08], [9.62, 10.11, 4.79], [10.36, 7.56, 1.62], [1.77, 8.0, 5.92], [2.41, 10.89, 9.8], [5.47, 7.46, 4.93], [10.52, 0.66, 9.9], [4.9, 10.84, 7.96], [4.29, 3.04, 0.58], [7.74, 7.59, 10.06], [7.24, 2.32, 5.8], [6.94, 2.29, 3.16], [1.28, 9.54, 3.52], [1.33, 1.27, 4.55], [4.6, 4.45, 3.39], [2.58, 6.36, 3.1], [1.17, 4.64, 5.61], [3.71, 2.66, 8.91], [7.02, 2.6, 0.53], [10.29, 8.28, 6.56], [10.18, 5.81, 9.67], [2.27, 8.49, 9.14], [6.4, 4.62, 5.16], [2.07, 8.09, 0.79], [3.06, 10.35, 5.39], [7.43, 7.38, 7.51], [7.07, 9.99, 6.89], [9.71, 3.17, 9.02], [9.48, 2.47, 0.46], [1.95, 0.54, 1.53], [4.56, 4.99, 8.4], [5.18, 8.56, 10.77], [4.82, 8.06, 7.55], [8.63, 1.05, 7.92], [9.78, 4.82, 1.37], [7.96, 6.89, 4.26], [1.49, 2.71, 7.72], [7.64, 8.11, 1.66], [1.47, 5.34, 0.18], [1.79, 3.75, 3.13], [6.74, 10.8, 1.8], [7.29, 4.66, 7.59], [4.33, 1.58, 3.22], [1.24, 2.65, 0.14], [10.88, 6.83, 4.12], [5.12, 1.06, 5.77], [7.19, 5.07, 10.12], [6.56, 2.18, 8.99], [3.52, 5.87, 6.21], [7.34, 5.37, 2.07], [5.28, 7.1, 2.16], [4.45, 0.47, 0.3], [9.54, 5.56, 6.85], [7.88, 10.43, 10.12], [9.64, 10.44, 1.55], [3.65, 3.26, 5.86], [10.0, 2.7, 5.97]], "Y": [[8.42, 0.26, 3.35], [6.41, 9.07, 8.87], [3.11, 1.09, 6.99], [5.09, 9.57, 5.81], [3.22, 4.91, 1.42], [5.72, 6.07, 6.83], [8.28, 8.55, 5.72]], "Zr": [[2.77, 4.3, 7.57], [9.29, 6.25, 2.88], [5.62, 1.56, 1.57], [5.46, 2.72, 4.67], [5.51, 3.85, 9.81], [0.69, 10.06, 9.07], [0.18, 3.02, 4.19], [6.1, 6.02, 3.67], [0.56, 9.76, 5.54], [10.56, 1.85, 7.68], [8.4, 5.98, 8.66], [2.85, 4.87, 4.47], [6.48, 6.59, 0.5], [10.7, 4.1, 10.64], [8.49, 3.36, 2.1], [5.95, 9.07, 2.49], [8.4, 4.05, 5.86], [6.62, 1.04, 7.28], [3.48, 9.5, 0.23], [2.7, 0.27, 3.46], [10.91, 1.07, 1.18], [2.88, 7.52, 7.44], [1.21, 7.79, 2.64], [0.95, 7.03, 10.02]]}}, "density": {"method": "The volume that VASP's r²SCAN+rVV10 gave after the learned potential's quench.", "known_error": "It was 4% from the measured density (root mean square) in 45 oxide glasses and dense films.", "g_per_cm3": 5.81}, "thermal_conductivity": {"method": "Calculated by the harmonic theory of Allen and Feldman, in r²SCAN+rVV10 without spin, by our plane-wave PAW DFT code. That relaxed the cell's atoms again at its volume, to 0.003 eV/Å, and found its force constants by perturbation theory, at 500 eV and Γ. They were interpolated to 4×4×4 wavevectors, with the long-ranged forces of the Born charges. A mode's diffusivity sums its couplings to the others by the heat flux, and we gave that sum's delta function a Gaussian's standard deviation of 1.1 meV, which is four spacings of the lower half of the modes. The modes have Bose–Einstein statistics, and the structure is frozen at every temperature. Anharmonicity, the long free paths of sound waves, any electrons' heat and a film's interfaces are left out.", "known_error": "It usually reads low, and it failed its check on films. For about 55 bulk oxide glasses at room temperature, it gave a median 0.8 of the measured value, and 0.65 to 1.1 for eight in ten. About a quarter of those were measured as diffusivities, which we multiplied by our own heat capacities. For 19 oxide and nitride films the median was 0.8 too, but that range was 0.5 to 1.6, and it predicted the changes between one laboratory's films no better than assuming none. In–Zn and In–Ga–Zn oxides read 0.45 to 0.75, and no oxide of Hf or Zr could be checked. Other temperatures are nearly unchecked, and the cold values can be much lower still, as Si₃N₄'s was at 100 K.", "at_300_k_w_per_m_k": 0.964, "along_x_y_and_z_at_300_k_w_per_m_k": [0.965, 0.982, 0.946], "by_temperature_w_per_m_k": {"100 K": 0.476, "150 K": 0.671, "200 K": 0.806, "250 K": 0.9, "300 K": 0.964, "400 K": 1.04, "500 K": 1.08, "600 K": 1.11}}, "dielectric_response": {"method": "Perturbation theory in r²SCAN+rVV10 by our DFT code, on a shifted 2×2×2 mesh, with the ions' part from the harmonic modes at Γ. One soft mode can dominate that part in a cell.", "known_error": "These weren't themselves checked against measurements. In 356 oxide cells both constants were a median 2% above those of a method in VASP, whose static constant erred by about 25% against measured oxides. That one was 1.6 to 1.8 times too high for five of nine films with much La or Zr, and only 0.4 to 0.6 of the four highest measured constants, those of Nb₂O₅, SrTa₂O₆, LaLuO₃ and a bismuth borate.", "electronic_dielectric_constant": 4.67, "static_dielectric_constant": 22.8, "mean_born_charges_e": {"Hf": 5.02, "N": -3.21, "O": -2.58, "Y": 3.92, "Zr": 5.04}}, "notes_on_the_results": {"remarks": ["2 of the 6 melts showed Bragg peaks at first, and ended amorphous only when cooled again, faster."]}, "run_times": ["r²SCAN+rVV10 relaxation, perturbation theory with a field and Allen–Feldman sums in our DFT code (99 atoms): 594 s on 16 vCPUs (AMD EPYC)."]}